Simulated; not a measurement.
{"film": "amorphous SiO₂", "gas": "Kr", "method": "Plane-wave PAW DFT in VASP 6.6.1, at Γ, in fixed periodic cells with one neutral molecule or atom of the gas. The learned potential PET-MAD-S 1.6, with D3, proposed the sites and paths, and chose the optimiser's steps. Any structure here was then relaxed on r²SCAN+rVV10's own forces, with a cutoff of 400 eV and VASP's standard PAW datasets for most non-metals. Those settings also gave the vibrations, and leave multiple bonds such as N₂'s about 1% too long. Energies are single points at those structures, with more accurate datasets and a cutoff of 600 eV, in r²SCAN+rVV10, rev-vdW-DF2, PBE0-D3(BJ) and r²SCAN. The last lacks long-range dispersion, and any of them may prefer another site or path than the first's. Spin is assumed to be absent. Energies have no zero-point or thermal term, unless they say so.", "cells": "The film is modelled by 6 periodic cells, with no surface, which were chosen from 12 for a low energy, a wide gap and few dangling bonds. First the learned potential PET-MAD-S 1.6 quenched them from the melt at a median of about 80 K/ps, with springs to keep hot anions from pairing. r²SCAN, in an earlier build of our DFT code, then aged each by keeping whichever of over 100 local disturbances lowered it, and r²SCAN+rVV10 relaxed it to zero stress. This case tried 5 of them, with their atoms relaxed again in VASP.", "check_against_measurements": "This case is in the set that passed. r²SCAN+rVV10's medians, with zero-point energy, were compared with measurements by marks that were set beforehand. Plain, melt-quenched amorphous SiO₂ passes, against silica glass. For He, Ne, H₂, O₂, Ar and N₂ the barriers to diffusion are off by 0.11 eV (14%) on average, and the permeabilities, at 200 to 1,000 °C, by a factor of 5. With Kr too, the permeabilities' activation energies are off by 0.16 eV (19%). Ar's barriers are too high, and O₂'s and N₂'s too low. SiO₂ of ordinary density that was built by bond switching is too open: its permeabilities are about 30 times too high, and their activation energies just miss their mark of 25%. A looser set of four barriers to diffusion, whose real films may differ from these cells, is off by 44%, and misses its mark of 35%. He's in amorphous ZrSiO₄ is within 1%, and water's is too low by under 10% in SiO₂ and by about a quarter in porous SiCOH, but H₂'s in hydrogenated carbon is six times too high. Against membranes that probably have pores or defects, with no mark, the activation energies of He and H₂ in SiC:H are six to eight times too high, and in the most methylated SiCOH, He's is about 20% too high and CO₂'s a third of the measured one. So a deposited film may pass a gas far more easily than these cells do.", "known_errors": "These are of the barrier to permeation in r²SCAN+rVV10, with percentages of the values' mean size. A case's cells scatter by 0.42 eV (37%) on average, as a standard deviation, so a median of five is itself rough. In cells of 22 films, nearly all of light elements, eight k-points or single points in a second code (our DFT code) each moved it by under 0.01 eV (under 1%) on average. Relaxing at the final settings moved it by 0.02 eV (1%), mostly through one cell that fell by a fifth. In the learned potential, eight copies of the cell with one molecule lowered it by 0.04 eV (3%) on average, and by up to 0.12 eV, in the 20 that converged. A harder search from another seed gave the same value, to 0.03 eV, in 24 of 28 cells, a lower one in two, a higher one in one, and no path in one. ", "film_alone": {"atoms_in_a_cell": {"O": 72, "Si": 36}, "density_g_per_cm3": 2.27, "median_gap_at_Γ_eV": {"r²SCAN+rVV10": 6.23, "rev-vdW-DF2": 5.43, "PBE0-D3(BJ)": 8.24, "r²SCAN": 6.36}}, "definitions": "A cell's path is the lowest that was found on which the gas can go on without end, in any one direction, through the periodic film. A window is a narrow place between two voids, and a top is a maximum of the energy along a path. The barrier to permeation is the highest top's energy minus the free gas's, and is negative where the whole path lies below that. The barrier to diffusion is that top's energy minus the cell's lowest site's, for a gas that has come to equilibrium among the sites. The gas has to stay whole, with no new covalent bond, though it may bind to a metal's ion, and H₂O, NH₃, HF and H₂ to any cation. Nothing here includes pinholes, cracks, grain boundaries, pores wider than a cell or transport after a reaction, any of which can carry far more in a real film. The potential searched the windows, dropping any hop in which the gas reacts, and it alone shows that a path joins up. DFT converged those of its tops that could be the highest, and their rivals, and then relaxed to both sides of the highest. A ring is a loop of the film's bonds at that top. The gas is followed in straight lines from the top to the minima on both sides, and may cross the smallest ring well before or after the top, which counts only if that ring is still whole. A larger ring is also named if one was found around the gas at the top. A top's lowest vibration is taken for the one along the path, and is left out. The gas's vibrations are harmonic, with the film held. One whose force constant is negative or under 0.05 eV/Å² is listed as soft, and is raised to that wherever it's used. The film's strain energy is that of its atoms as they stand, with the gas taken away, minus the relaxed film's. Two of the film's atoms count as bonded up to 0.33 Å beyond their covalent radii's sum, but not a metal to a metal, Si or Ge, nor two cations that only share an edge. A bond is listed as broken or made only if their distance also changes by more than 0.5 Å.", "cells_with_a_value": 5, "median_barrier_to_permeation_eV": {"r²SCAN+rVV10": 1.62, "rev-vdW-DF2": 1.73, "PBE0-D3(BJ)": 1.62, "r²SCAN": 1.9}, "methods_with_dispersion_agree_on_that": {"on_the_sign": true, "spread_eV": 0.11, "as_a_percent_of_r²SCAN+rVV10's": 7}, "median_barrier_to_diffusion_eV": {"r²SCAN+rVV10": 1.89, "rev-vdW-DF2": 1.87, "PBE0-D3(BJ)": 1.88, "r²SCAN": 1.91}, "r²SCAN+rVV10's_medians_with_the_gas's_zero-point_energy_eV": {"permeation": 1.64, "diffusion": 1.9}, "rough_permeability": {"about": "By transition-state theory at each cell's highest top alone: (kT/h) × (q_top/q_gas) × exp(−E/kT) × L²/(3V) ÷ RT. E is the barrier to permeation with no zero-point energy, L the path's repeat and V the cell's volume. q_top is the partition function of the gas's vibrations there, less the lowest, and q_gas the free ideal gas's in a unit volume, both from the bottoms of their wells. Every method takes r²SCAN+rVV10's vibrations. For a dilute gas, the flux through a film is this times the difference in pressure, divided by the thickness. It leaves out other paths and tops, tunnelling, the film's own motion and any change in the film on heating. It's therefore uncertain by a power of ten at best, and by many where the barrier is high, the film is cold or the cells differ. At 25 °C the median cell's lowest site would be half full at about 1e5 Pa, above which the gas isn't dilute and this may not hold.", "median_log10_of_mol_per_m_s_Pa": {"25 °C": {"r²SCAN+rVV10": -42.1, "rev-vdW-DF2": -44.0, "PBE0-D3(BJ)": -42.1, "r²SCAN": -46.8}, "200 °C": {"r²SCAN+rVV10": -31.9, "rev-vdW-DF2": -33.0, "PBE0-D3(BJ)": -31.8, "r²SCAN": -34.8}, "400 °C": {"r²SCAN+rVV10": -26.6, "rev-vdW-DF2": -27.5, "PBE0-D3(BJ)": -26.6, "r²SCAN": -28.7}, "900 °C": {"r²SCAN+rVV10": -21.3, "rev-vdW-DF2": -21.8, "PBE0-D3(BJ)": -21.3, "r²SCAN": -22.5}}, "r²SCAN+rVV10's_in_each_cell": {"25 °C": [-39.0, -42.2, -42.1, -19.9, -43.5], "200 °C": [-29.9, -31.9, -31.9, -17.7, -32.8], "400 °C": [-25.3, -26.6, -26.7, -16.6, -27.3], "900 °C": [-20.6, -21.3, -21.4, -15.4, -21.8]}}, "by_cell": {"cell 1": {"search": "The potential tried 72 windows and relaxed 14 hops among 13 sites, in 10,561 force calls. The path repeats after 11.4 Å. DFT was run at 1 of its 3 tops, and at 0 of rival paths.", "highest_top": {"energy_above_the_free_gas_eV": {"r²SCAN+rVV10": 1.43, "rev-vdW-DF2": 1.48, "PBE0-D3(BJ)": 1.52, "r²SCAN": 1.75}, "r²SCAN+rVV10": {"it_is": "a converged saddle", "zero-point_energy_above_the_free_gas's_eV": 0.02, "gas's_wavenumbers_per_cm": [130, 180], "nearest_contacts_Å": "Kr···O 2.77, Kr···O 2.79, Kr···O 2.84, Kr···O 3.04, Kr···O 3.04, Kr···Si 3.04", "gas's_Bader_charge": 0.02, "from_its_centre_to_the_untouched_film's_nearest_atom_Å": 2.11, "film's_largest_move_Å": "O 0.75", "film's_strain_energy_eV": 0.73, "film's_bonds_changed": "none", "film's_atoms_within_4_Å_of_that_centre": "O -0.90 -0.07 -2.62; O 0.37 2.22 -1.64; O 0.27 -1.81 2.17; O 0.16 -3.03 -0.24; O 1.23 0.81 2.66; Si -0.57 -2.75 1.17; O 0.78 2.82 0.93; O -2.05 -2.10 0.94; Si 1.42 -0.79 2.70; Si -0.57 1.51 -2.76; Si 0.42 2.17 2.36; O -1.16 1.71 2.51; O 2.71 -1.04 1.75; Si 0.26 3.37 -0.51; O 2.39 -2.34 -1.34; Si 0.98 -3.10 -1.61; O 0.21 -2.39 -2.84; Si -0.86 -1.39 -3.53; O -1.96 2.25 -2.66"}}, "barrier_to_diffusion_eV": {"r²SCAN+rVV10": 1.69, "rev-vdW-DF2": 1.66, "PBE0-D3(BJ)": 1.74, "r²SCAN": 1.74}, "the_step_across_that_top_in_r²SCAN+rVV10": {"gas's_move_Å": 4.9, "film's_largest_move_Å": 0.7, "smallest_ring_found_that_the_gas_passes_through": "Si₇O₇", "top_above_the_minima_on_its_two_sides,_at_the_relaxations'_settings_eV": [1.05, 1.34]}}, "cell 2": {"search": "The potential tried 71 windows and relaxed 9 hops among 9 sites, in 8,353 force calls. The path repeats after 11.6 Å. DFT was run at 1 of its 3 tops, and at 0 of rival paths.", "highest_top": {"energy_above_the_free_gas_eV": {"r²SCAN+rVV10": 1.63, "rev-vdW-DF2": 1.75, "PBE0-D3(BJ)": 1.63, "r²SCAN": 1.92}, "r²SCAN+rVV10": {"it_is": "a converged saddle", "zero-point_energy_above_the_free_gas's_eV": 0.02, "gas's_wavenumbers_per_cm": [90, 200], "nearest_contacts_Å": "Kr···O 2.70, Kr···O 2.72, Kr···O 2.75, Kr···Si 2.92, Kr···O 2.97, Kr···O 3.02", "gas's_Bader_charge": 0.02, "from_its_centre_to_the_untouched_film's_nearest_atom_Å": 2.18, "film's_largest_move_Å": "O 0.58", "film's_strain_energy_eV": 0.87, "film's_bonds_changed": "none", "film's_atoms_within_4_Å_of_that_centre": "O -2.60 0.74 0.08; O 2.61 -0.73 0.03; O 0.79 -2.64 0.11; Si -1.93 2.19 -0.19; O -0.91 2.66 0.96; O -1.14 2.28 -1.62; O 2.50 1.90 -0.83; Si 2.36 -2.33 -0.11; Si 3.25 0.74 0.03; O -1.69 -3.13 -0.94; O 1.19 2.30 2.62; Si -0.39 -3.70 -0.15; Si -0.32 2.84 2.45; Si -3.77 -0.15 -0.57; O -3.32 -1.24 -1.69; O -1.73 0.62 -3.52; O 3.43 1.33 1.52"}}, "barrier_to_diffusion_eV": {"r²SCAN+rVV10": 1.99, "rev-vdW-DF2": 2.11, "PBE0-D3(BJ)": 2.0, "r²SCAN": 2.04}, "the_step_across_that_top_in_r²SCAN+rVV10": {"gas's_move_Å": 6.2, "film's_largest_move_Å": 0.6, "smallest_ring_found_that_the_gas_passes_through": "Si₉O₉", "top_above_the_minima_on_its_two_sides,_at_the_relaxations'_settings_eV": [2.01, 1.51]}}, "cell 3": {"search": "The potential tried 71 windows and relaxed 11 hops among 14 sites, in 8,256 force calls. The path repeats after 12.0 Å. DFT was run at 2 of its 8 tops, and at 0 of rival paths.", "highest_top": {"energy_above_the_free_gas_eV": {"r²SCAN+rVV10": 1.62, "rev-vdW-DF2": 1.73, "PBE0-D3(BJ)": 1.62, "r²SCAN": 1.9}, "r²SCAN+rVV10": {"it_is": "a converged saddle", "zero-point_energy_above_the_free_gas's_eV": 0.02, "gas's_wavenumbers_per_cm": [120, 170], "nearest_contacts_Å": "Kr···O 2.69, Kr···O 2.76, Kr···O 2.82, Kr···O 2.91, Kr···O 3.09, Kr···O 3.18", "gas's_Bader_charge": 0.02, "from_its_centre_to_the_untouched_film's_nearest_atom_Å": 2.05, "film's_largest_move_Å": "O 0.71", "film's_strain_energy_eV": 0.91, "film's_bonds_changed": "none", "film's_atoms_within_4_Å_of_that_centre": "O -1.62 -2.10 0.44; O 1.57 2.22 0.49; O -0.43 0.66 -2.71; O 2.44 -0.08 1.58; O -0.62 -0.99 2.87; O -1.77 -1.49 -2.18; Si -1.81 -1.71 2.01; O -0.58 3.13 -0.69; Si 1.04 3.03 -0.77; Si 1.12 0.97 -2.99; Si 2.70 1.48 1.33; O 1.54 2.25 -2.11; Si -2.46 -2.23 -0.94; O 2.18 -0.24 -2.75; Si -1.61 -0.31 -3.25; O -3.01 -0.66 1.96"}}, "barrier_to_diffusion_eV": {"r²SCAN+rVV10": 1.95, "rev-vdW-DF2": 2.0, "PBE0-D3(BJ)": 1.93, "r²SCAN": 1.96}, "the_step_across_that_top_in_r²SCAN+rVV10": {"gas's_move_Å": 7.2, "film's_largest_move_Å": 0.5, "smallest_ring_found_that_the_gas_passes_through": "Si₈O₈", "top_above_the_minima_on_its_two_sides,_at_the_relaxations'_settings_eV": [1.95, 1.17]}}, "cell 4": {"search": "The potential tried 70 windows and relaxed 7 hops among 11 sites, in 5,561 force calls. The path repeats after 12.0 Å. DFT was run at 1 of its 6 tops, and at 0 of rival paths.", "highest_top": {"energy_above_the_free_gas_eV": {"r²SCAN+rVV10": 0.33, "rev-vdW-DF2": 0.44, "PBE0-D3(BJ)": 0.34, "r²SCAN": 0.58}, "r²SCAN+rVV10": {"it_is": "a converged saddle", "zero-point_energy_above_the_free_gas's_eV": 0.01, "gas's_wavenumbers_per_cm": [60, 140], "nearest_contacts_Å": "Kr···O 2.84, Kr···O 2.91, Kr···O 3.07, Kr···O 3.11, Kr···O 3.26, Kr···Si 3.40", "gas's_Bader_charge": 0.02, "from_its_centre_to_the_untouched_film's_nearest_atom_Å": 2.58, "film's_largest_move_Å": "O 0.35", "film's_strain_energy_eV": 0.19, "film's_bonds_changed": "none", "film's_atoms_within_4_Å_of_that_centre": "O 2.05 -1.02 -1.68; O -2.43 0.23 1.58; O -1.40 2.58 0.93; O 2.98 0.87 0.23; O -2.33 -2.18 0.65; Si -2.76 1.70 1.03; Si 3.25 -0.20 -0.97; O -2.28 -1.70 -2.00; Si -2.53 -1.33 1.99; O 0.02 -1.69 -3.28; O -1.35 -1.79 2.96; Si 1.62 -1.58 -3.16; O -3.49 1.76 -0.42; Si -2.87 -2.60 -0.80"}}, "barrier_to_diffusion_eV": {"r²SCAN+rVV10": 0.62, "rev-vdW-DF2": 0.74, "PBE0-D3(BJ)": 0.66, "r²SCAN": 0.68}, "the_step_across_that_top_in_r²SCAN+rVV10": {"gas's_move_Å": 6.7, "film's_largest_move_Å": 0.2, "smallest_ring_found_that_the_gas_passes_through": "Si₉O₉", "top_above_the_minima_on_its_two_sides,_at_the_relaxations'_settings_eV": [0.17, 0.63]}}, "cell 5": {"search": "The potential tried 71 windows and relaxed 6 hops among 12 sites, in 6,290 force calls. The path repeats after 11.9 Å. DFT was run at 1 of its 3 tops, and at 0 of rival paths.", "highest_top": {"energy_above_the_free_gas_eV": {"r²SCAN+rVV10": 1.7, "rev-vdW-DF2": 1.76, "PBE0-D3(BJ)": 1.73, "r²SCAN": 2.0}, "r²SCAN+rVV10": {"it_is": "a converged saddle", "zero-point_energy_above_the_free_gas's_eV": 0.02, "gas's_wavenumbers_per_cm": [140, 190], "nearest_contacts_Å": "Kr···O 2.63, Kr···O 2.65, Kr···O 2.76, Kr···O 2.94, Kr···O 3.04, Kr···O 3.10", "gas's_Bader_charge": 0.01, "from_its_centre_to_the_untouched_film's_nearest_atom_Å": 2.19, "film's_largest_move_Å": "O 0.47", "film's_strain_energy_eV": 0.71, "film's_bonds_changed": "none", "film's_atoms_within_4_Å_of_that_centre": "O -1.28 2.00 -1.12; O -0.51 -2.53 0.57; O 2.29 0.81 1.32; O 1.10 2.71 -0.32; O -1.34 -1.74 -2.10; O 1.71 -1.70 1.95; Si -1.22 -2.83 -0.88; Si 2.30 2.30 0.69; Si -0.10 3.06 -1.34; Si 0.84 -2.95 1.40; Si 2.39 -0.32 2.46; Si -2.82 1.70 -1.42; O -3.04 0.27 -2.09; O 1.85 -2.60 -1.89; Si -2.34 -0.85 -3.02"}}, "barrier_to_diffusion_eV": {"r²SCAN+rVV10": 1.89, "rev-vdW-DF2": 1.87, "PBE0-D3(BJ)": 1.88, "r²SCAN": 1.91}, "the_step_across_that_top_in_r²SCAN+rVV10": {"gas's_move_Å": 4.2, "film's_largest_move_Å": 0.2, "smallest_ring_found_that_the_gas_passes_through": "Si₇O₇", "top_above_the_minima_on_its_two_sides,_at_the_relaxations'_settings_eV": [1.88, 1.2]}}}, "run_times": ["r²SCAN+rVV10 relaxation and vibrations of the free gas, in VASP (1 atoms): 47 s on 16 vCPUs (AMD EPYC).", "single points in r²SCAN+rVV10, then rev-vdW-DF2, then r²SCAN, then PBE0-D3(BJ), in VASP, 16 runs (1 to 109 atoms): 177 to 1,500 s each on 16 vCPUs (AMD EPYC, Intel Xeon).", "r²SCAN+rVV10 relaxation of the film alone, in VASP, 10 runs (108 atoms): 171 to 3,885 s each on 16 vCPUs (AMD EPYC, Intel Xeon).", "the search for sites and paths with the learned potential PET-MAD-S 1.6, 5 runs (109 atoms): 1,234 to 2,727 s each on 16 vCPUs (AMD EPYC).", "r²SCAN+rVV10 relaxation of the gas at a site, in VASP, 14 runs (109 atoms): 150 to 881 s each on 16 vCPUs (AMD EPYC, Intel Xeon).", "r²SCAN+rVV10 search for the saddle at a top, in VASP, 6 runs (109 atoms): 355 to 509 s each on 16 vCPUs (AMD EPYC, Intel Xeon).", "r²SCAN+rVV10 relaxations from both sides of the highest top, in VASP, 5 runs (109 atoms): 955 to 2,002 s each on 16 vCPUs (AMD EPYC, Intel Xeon).", "single points in r²SCAN+rVV10, in VASP, 10 runs (108 atoms): 168 to 300 s each on 16 vCPUs (AMD EPYC, Intel Xeon).", "r²SCAN+rVV10 vibrations of the gas in the held film, in VASP, 10 runs (109 atoms): 374 to 635 s each on 16 vCPUs (AMD EPYC, Intel Xeon)."]}